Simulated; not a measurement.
{"step": "Mo(CH2CHCH2)Cp(CO)* → Mo(CH2CHCH2)(CO)* + (Cp)*", "abbreviations": {"Cp": "cyclopentadienyl, C5H5"}, "face": "Mo(110)", "about": "Part of a network of reactions for the thermal atomic layer deposition of Mo on itself. The slab was cut from the crystal at rev-vdW-DF2's lattice (a = 3.149 Å), and is 6.7 Å thick, with its lowest 50% of atoms held. In rev-vdW-DF2's tests of this slab with Cl, CO and an adatom, a finer k-mesh than the energies' moved an energy of adsorption by up to 0.03 eV (1.5%), a wider cell (where the site was the same) by 0.02 eV (0.8%), and more held layers by 0.02 eV (0.9%), where the percentages are of those energies' mean size. ", "method": "Plane-wave PAW DFT in our DFT code. rev-vdW-DF2 made the structures and vibrations, from starts that learned potentials proposed, and r²SCAN+rVV10, optB88-vdW and RPBE are single points on those structures. optB88-vdW is close kin to rev-vdW-DF2, so their agreement shows little, and RPBE has no dispersion, so it binds large fragments too weakly. A star marks what is adsorbed. Each fragment is alone in its cell on a clean face, where a film that grows is crowded and rough. Energies are electronic, with no zero-point energy unless they say so. The slab is Mo100, with its lowest 50 atoms held, in a cell of 1.75 nm² by 25 Å, with a dipole correction. Its k-mesh is 2×2 shifted for structures and 3×3 for energies, which are extrapolated from a Gaussian smearing of 0.2 eV. Each energy had a search for lower electronic states. rev-vdW-DF2's also tested for a magnet, and the other methods have spin only where it found one. Wavenumbers are with the slab held still, so by the reduced mass the stretch of a bond to one of its atoms is too low, by up to about half where that atom is much the lighter. Reactants and products are each at their lowest found, and apart, from runs that aren't among those timed here. Atoms count as bonded within 1.22 times the sum of their covalent radii plus 0.1 Å, and hollows of different stacking aren't told apart.", "search": "The learned potential PET-MAD began 32 scans, and refined the lowest, which it also tried at 24 other places. Another learned potential climbed from 32 copies of the lowest tops. DFT tried 2 of the lowest paths, and a lower one may exist. Moves between sites and conformers are taken to be faster than the step. One calculator jumped between all these structures, which is the likely cause of any warning on its trajectory's energy.", "known_errors": ["Against 15 barriers of small molecules on Ru, Rh, Ir and NiAl, derived from measurements (three are those of functionals that match molecular beams, one of them RPBE), the mean absolute error was 0.41 eV (46% of the mean size) in rev-vdW-DF2, 0.50 (55%) in r²SCAN+rVV10, 0.35 (39%) in optB88-vdW and 0.16 (18%) in RPBE. On average rev-vdW-DF2 put the 7 from the gas 0.56 eV (77%) too low, the 5 splittings on the surface 0.29 eV (31%) too low and the 3 recombinations 0.28 eV (22%) too high. In rev-vdW-DF2, 29 differences between them of over 0.2 eV (0.87 on average) were 58% off, and 86% had the right sign. So rev-vdW-DF2 missed our pass mark (0.2 eV and 25%, with differences under 50% off and 85% right in sign). RPBE met it. Trends between faces are barely tested. No measured case had a halogen, a precursor or a large ligand, or was on Mo or a silicide.", "In all 26 whole reactions that were checked against tabulated enthalpies (of metal halides, carbonyls and RuO₄), all four methods put the way from the gaseous precursor to the film too far uphill, by a mean 1.6 to 1.9 eV a molecule (47% to 57% of the mean size). Their spread doesn't show this error, and how it's shared among the steps is unknown.", "A random 162 steps were searched again on PET-MAD alone, about three times as hard and from another seed. In rev-vdW-DF2 its top was over 0.1 eV lower (about 14% of a typical barrier) in 24, and that much higher in 11. Only 10 of the lower ones were converged saddles that lead to the products, and those were at most 0.5 eV lower.", "As a test of the program alone, VASP made r²SCAN+rVV10 single points on the same structures for 1099 steps of smaller fragments without spin. Its barriers differed from our DFT code's by a mean 0.004 eV (0.6% of their mean size), and by at most 0.03."], "outcome": "The top is a saddle that was converged on DFT's forces, with a negative curvature along its mode. DFT relaxations from its two sides gave the structures before and after it. Those could stop at 0.05 eV/Å, so either may be a shelf and no true minimum. It's the highest point of a path of several stages, not all of which DFT followed. The reactants are still whole on both sides of this saddle, so it only changes how they're bound. A further search went on from there towards the products, and its top lies 0.34 eV lower in rev-vdW-DF2.", "top_above_the_reactants_eV": {"rev-vdW-DF2": 1.03, "r²SCAN+rVV10": 1.13, "optB88-vdW": 0.98, "RPBE": 1.14, "range": "0.16 eV, 15% of their mean size (0.15 eV without RPBE)"}, "reaction_energy_eV": {"rev-vdW-DF2": -0.46, "r²SCAN+rVV10": -0.52, "optB88-vdW": -0.36, "RPBE": -0.3, "range": "0.22 eV, 54% of their mean size (0.16 eV without RPBE)", "signs": "agree"}, "rates": {"about": "By transition-state theory, at kT/h over the highest in free energy of the top and the two sides, with no tunnelling, diffusion or count of equivalent paths. Where two fragments meet, a constant is per site, and is to be multiplied by both coverages. The adsorbate's atoms vibrate harmonically on a rigid slab, with imaginary modes and those under 50 cm⁻¹ raised to that, which understates the entropy of what is loosely bound.", "°C": [200, 300, 400], "forward": {"rev-vdW-DF2_zero_point_change_to_the_top_eV": -0.1, "rev-vdW-DF2_prefactor_over_the_top_at_300_°C_per_s": "1.1e+13", "log10_rate_constant_per_s": {"rev-vdW-DF2": [3.0, 4.8, 6.1], "r²SCAN+rVV10": [1.9, 3.9, 5.3], "optB88-vdW": [3.5, 5.2, 6.4], "RPBE": [1.8, 3.8, 5.2], "range": [1.7, 1.4, 1.2], "range_without_RPBE": [1.6, 1.3, 1.1]}}, "backward": {"rev-vdW-DF2_zero_point_change_to_the_top_eV": 0.02, "rev-vdW-DF2_prefactor_over_the_top_at_300_°C_per_s": "4.2e+13", "log10_rate_constant_per_s": {"rev-vdW-DF2": [-2.5, 0.3, 2.3], "r²SCAN+rVV10": [-4.2, -1.1, 1.2], "optB88-vdW": [-1.0, 1.6, 3.4], "RPBE": [-2.0, 0.8, 2.7], "range": [3.2, 2.7, 2.2], "range_without_RPBE": [3.2, 2.7, 2.2]}}}, "in_rev-vdW-DF2": {"apart": {"Mo(CH2CHCH2)Cp(CO)*": "Mo to 4 Mo; C to 2 Mo (×2); H to 1 Mo; C to 1 Mo; C to 3 Mo; O to 2 Mo", "Mo(CH2CHCH2)(CO)*": "Mo to 4 Mo; C to 1 Mo; C to 3 Mo (×2); H to 1 Mo (×2); O to 1 Mo", "(Cp)*": "C to 2 Mo (×4); C to 1 Mo"}, "along_the_path": {"before": {"eV_against_the_top_on_the_structures_mesh": -1.01, "parting_Mo1–C14_Å": 2.37, "bonded": "Mo to 4 Mo; C to 2 Mo (×2); H to 1 Mo; C to 1 Mo; C to 3 Mo; O to 2 Mo"}, "top": {"eV_against_the_top_on_the_structures_mesh": 0.0, "parting_Mo1–C14_Å": 2.33, "bonded": "Mo to 4 Mo; C to 2 Mo (×2); H to 1 Mo; C to 1 Mo (×2); C to 3 Mo; O to 2 Mo"}, "after": {"eV_against_the_top_on_the_structures_mesh": -0.54, "parting_Mo1–C14_Å": 2.24, "bonded": "Mo to 4 Mo; C to 2 Mo (×2); C to 1 Mo (×3); C to 3 Mo (×2); H to 1 Mo; O to 1 Mo"}}, "at_the_top": {"bonds_to_the_slab_Å": {"Mo1–Mo(s)": [2.49, 2.68, 2.88, 3.06], "C2–Mo(s)": [2.29, 2.41], "H3–Mo(s)": [2.16], "C5–Mo(s)": [2.38, 2.41], "C7–Mo(s)": [2.3], "C18–Mo(s)": [2.54], "C20–Mo(s)": [2.14, 2.26, 2.34], "O21–Mo(s)": [2.13, 2.52]}, "own_bonds_Å": {"C2–C5": 1.47, "Mo1–C7": 2.36, "C5–C7": 1.49, "Mo1–C12": 2.42, "C10–C12": 1.42, "Mo1–C14": 2.33, "C12–C14": 1.44, "C14–C16": 1.42, "C10–C18": 1.42, "C16–C18": 1.44, "Mo1–C20": 2.04, "C20–O21": 1.35}, "bader_charge_e": -1.86, "bader_charges_e": {"Mo1": 0.79, "C2": -0.36, "C5": -0.25, "C7": -0.37, "C10": -0.05, "C12": -0.16, "C14": -0.2, "C16": -0.09, "C18": -0.19, "C20": -0.24, "O21": -1.06}, "work_function_eV": {"clean": 4.84, "with_it": 4.22}, "d_band_centre_of_the_bonded_atoms_when_clean_eV": -0.2, "largest_move_of_a_slab_atom_Å": 0.2, "wavenumbers_cm-1": "90i 65 72 92 123 130 132 150 167 183 202 239 286 312 315 336 375 419 443 446 476 563 574 605 620 633 720 737 771 795 806 829 854 874 953 957 980 990 1019 1039 1042 1059 1082 1124 1138 1223 1292 1303 1324 1328 1349 1376 1395 2642 2675 2902 2976 2996 3005 3084 3104 3119 3128", "structure_Å": "Mo1 0.00 0.00 2.00; C2 4.36 -0.05 2.02; H3 3.82 0.93 2.17; H4 5.27 -0.04 2.63; C5 3.48 -1.22 2.16; H6 3.95 -2.12 2.59; C7 2.03 -1.10 2.49; H8 1.87 -0.21 3.15; H9 1.67 -2.02 2.97; C10 -2.81 0.13 3.05; H11 -3.53 0.94 2.91; C12 -1.60 0.25 3.78; H13 -1.31 1.13 4.36; C14 -0.99 -1.05 3.82; H15 -0.18 -1.37 4.48; C16 -1.81 -1.93 3.06; H17 -1.65 -3.01 2.96; C18 -2.97 -1.22 2.62; H19 -3.94 -1.69 2.37; C20 -0.31 1.94 1.45; O21 -0.75 3.16 1.85; Mo(s) -0.67 -1.36 0.02; Mo(s) -1.61 1.19 -0.08; Mo(s) 2.08 -1.34 0.20; Mo(s) 1.27 1.25 0.00; Mo(s) 4.76 -1.31 0.15; Mo(s) 3.91 1.24 0.03; Mo(s) -3.37 -1.37 0.11; Mo(s) 0.28 3.75 0.08; Mo(s) -2.46 3.82 0.11"}}, "notes": ["Whatever has over nine atoms other than H is in a wider cell than the rest. Each energy is taken against its own cell's clean slab."], "run_times": ["a search for a fragment's poses with the learned potential PET-MAD (121 atoms): 1,028 s on 16 vCPUs (AMD EPYC).", "a search for a step's saddles with the learned potential PET-MAD, 2 runs (121 atoms): 3,104 to 6,864 s each on 16 vCPUs (AMD EPYC).", "rev-vdW-DF2 search for a saddle and its ends in our DFT code, with the learned potential PET-MAD choosing the steps, 2 runs (121 atoms): 2,865 to 4,911 s each on 16 vCPUs (AMD EPYC).", "rev-vdW-DF2 relaxation of a slab in our DFT code (100 atoms): 112 s on 16 vCPUs (AMD EPYC).", "rev-vdW-DF2 single point on a slab in our DFT code, with a search for lower electronic states, 3 runs (100 to 121 atoms): 64 to 697 s each on 16 vCPUs (AMD EPYC).", "r²SCAN+rVV10 single point on a slab in our DFT code, with a search for lower electronic states, 2 runs (100 to 121 atoms): 253 to 430 s each on 16 vCPUs (AMD EPYC).", "optB88-vdW single point on a slab in our DFT code, with a search for lower electronic states, 2 runs (100 to 121 atoms): 78 to 156 s each on 16 vCPUs (AMD EPYC).", "RPBE single point on a slab in our DFT code, with a search for lower electronic states, 2 runs (100 to 121 atoms): 63 to 126 s each on 16 vCPUs (AMD EPYC).", "searches for saddles and their ends with a learned potential, and not DFT (121 atoms): 18 s on one shared H100.", "rev-vdW-DF2 force constants of an adsorbate by finite differences in our DFT code, 4 runs (121 atoms): 1,384 to 1,751 s each on 16 vCPUs (AMD EPYC)."]}